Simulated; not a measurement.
{"formula": "SrNi2TeO6", "space_group": "R3", "property": "magnetic ordering temperature, exchange couplings and magnons", "method": {"name": "r²SCAN linear response, with a classical Monte Carlo", "program": "The DFT code and UppASD 6.0.2"}, "notes": ["The spins are turned slightly, with all the electrons free to relax, and the energy is mapped on E = −Σ J e·e over pairs of unit vectors, so a positive J favours parallel spins.", "The response leaves out the U with which the crystal was relaxed.", "The Curie–Weiss temperature is much rougher than an ordering temperature, and can have the wrong sign where couplings compete.", "A coupling's neighbours are the number of such pairs that an atom of its first site has, on average.", "With the same couplings, quantum spins S would have mean-field and Curie–Weiss temperatures (S + 1)/S times as large as these classical ones.", "An element's sites are numbered as they come in the structure.", "The values leave out spin–orbit coupling.", "The remaining notes are on the crystal's structure and ground state.", "In our tests on oxides of divalent Mn or Ni, the gap in r²SCAN with a U was mostly too narrow, by up to 1.8 eV.", "r²SCAN+U can choose the wrong magnetic order, or give one to a crystal that really has none."], "values": {"curie_temperature_K": 126, "mean_field_temperature_K": 222, "curie_weiss_temperature_K": -245, "model_keeps_the_order": true, "magnon_bandwidth_meV": 60, "mean_spins_with_what_they_induce_μB": {"Ni1": 1.92, "Ni2": 1.92}, "chief_couplings": [{"pair": "Ni1–Ni2", "distance_Å": 3.82, "neighbours": 3, "spins": "opposed", "J_meV": -1.3}, {"pair": "Ni1–Ni2", "distance_Å": 4.03, "neighbours": 3, "spins": "opposed", "J_meV": -18.2}, {"pair": "Ni1–Ni2", "distance_Å": 6.57, "neighbours": 3, "spins": "opposed", "J_meV": -0.5}, {"pair": "Ni1–Ni1", "distance_Å": 5.34, "neighbours": 6, "spins": "parallel", "J_meV": -0.6}, {"pair": "Ni2–Ni2", "distance_Å": 5.75, "neighbours": 6, "spins": "parallel", "J_meV": -0.6}]}, "structure": {"cell": {"a": 5.341, "c": 14.551}, "sites": [["Sr", "3a", 0, 0, 0], ["Ni", "3a", 0, 0, 0.2124], ["Ni", "3a", 0, 0, 0.7237], ["Te", "3a", 0, 0, 0.5262], ["O", "9b", 0.0016, 0.6808, 0.462], ["O", "9b", 0.1, 0.3633, 0.281]], "relaxed_in": "r²SCAN+U (U = 2.4 eV on Ni)", "starting_structure": "a calculated one from the Open Quantum Materials Database"}, "ground_state": {"method": "r²SCAN+U", "program": "dft", "energy_above_hull_meV_per_atom": 67, "magnetic_order": "ferrimagnetic"}, "notes_on_the_results": {"notes": ["In this calculation it is an insulator.", "All of one atom's couplings add up to: Ni1 +57.3, Ni2 +57.4 meV. In such a sum each counts as positive where it favours this order. The model fades them out between 7 and 14 Å, and each sum is of the faded ones, though the chief couplings are given whole. In the model, parallel spins lie 60 meV per spin above this order, with the structure held.", "In the model this order is stable against every small turn, so no spiral, canting or other order lies lower.", "The magnons are from linear spin-wave theory without anisotropy, and long waves travel at 21 km/s in the fastest direction and 12 in the slowest.", "The response is on a k-mesh of 196 points, with a smearing of 0.05 eV.", "For Cr, Mn, Fe and Ni, r²SCAN's couplings are usually too strong (judging by Alaei et al., arXiv:2504.15764). Classical spins order too low, which partly hides that in the temperature.", "The remaining notes are on the crystal's structure and ground state.", "The crystal lies 67 meV per atom above another structure of this formula, one from our own calculations in space group C2/m.", "Its opposed Ni moments are equal, as in an antiferromagnet, and it counts as ferrimagnetic only because no symmetry relates their sites."]}, "run_times": {"this_property": ["r²SCAN single point (10 atoms, 5×5×5 k-mesh, spin-polarised, light settings): 13 s on 4 vCPUs (AMD EPYC).", "r²SCAN single point with exchange couplings (10 atoms, 196 k-points, spin-polarised): 4.1 min on 4 vCPUs (Intel Xeon).", "UppASD, classical Heisenberg Monte Carlo temperature scan with the model's ground state and spin waves (2 spins and 188 couplings per cell, supercells of some thousands of spins): 83 s on 2 vCPUs (AMD EPYC).", "Together these used 20 vCPU-minutes."]}}